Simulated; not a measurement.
{"formula": "Tb", "space_group": "P6_3/mmc", "property": "magnetic ground state among collinear orders", "method": {"name": "r²SCAN", "program": "our DFT code", "known_error": "On metals with no moment on V to Ni or in an f shell in our tests, it told rightly whether a magnet has a net moment or is an antiferromagnet in 4 of 7, gave moments to 7 of 18 that have no magnetic order, and made weak magnets' moments several times too large. Its competing phases and elements may have used one too. Put on one zero, their energies agreed within 0.13 meV per atom in nine of ten, but about one magnetic run in fifty ended in another state."}, "notes": ["The moments are spins alone, and a site's is that within a sphere whose radius is about 0.4 of its atom's shortest bond.", "A label such as Tb1 counts that element's sites, in the structure's order.", "Tb is calculated as trivalent, with its 4f electrons held in the core, so their moment and levels are left out. Its PAW file is pslibrary's, regenerated with an added f projector that was set by agreement with VASP.", "r²SCAN can give a metal moments that are too large, or that the real one lacks, and can choose the wrong order."], "caution": "Some of these results are doubtful; see the notes after them.", "values": {"magnetic_order_without_4f_moments": "antiferromagnetic", "kind_of_order_is_decided_in_this_method": true, "net_moment_without_4f_moments_μB_per_formula_unit": 0.0, "site_moments_without_4f_moments_μB": {"Tb1": [0.21, -0.21], "Tb2": [0.09, -0.09, 0.03, -0.03]}, "list_of_orders": [{"order": "the ground state's order (spins opposed in half of the Tb1–Tb1 pairs at 8.69 Å)", "energy_meV_per_magnetic_atom": -14.4}, {"order": "parallel spins", "energy_meV_per_magnetic_atom": 0}, {"order": "no moments", "energy_meV_per_magnetic_atom": 51}]}, "structure": {"cell": {"a": 3.59, "c": 17.384}, "sites": [["Tb", "2b", 0, 0, 0.25], ["Tb", "4f", "1/3", "2/3", 0.0839]], "relaxed_in": "r²SCAN", "starting_structure": "a calculated one from the Materials Project"}, "ground_state": {"method": "r²SCAN", "program": "our DFT code", "energy_above_hull_meV_per_atom": 0}, "notes_on_the_results": {"notes": ["By their coarse meshes of k-points, the list's energies can be several meV off.", "Its only moments lie outside the 4f shells of Tb. The real crystal's order would be set by the 4f moments, which are left out.", "Spins are parallel out to 7.18 Å, and opposed in half of the Tb1–Tb1 pairs at 8.69 Å and in half at 9.40 Å. The spins form (001) layers 8.7 Å apart, two up and two down.", "This is the lowest state found from seven collinear starts. The list's distances and energies, per magnetic atom, are from rougher runs with fewer k-points, on the structure relaxed from parallel spins. With the two compared states relaxed and with the full k-points, this state lies 18.8 meV per magnetic atom below parallel spins. The atoms that count as magnetic here are 1/3 of the Tb.", "In its magnetic order, a distortion shifts atoms by up to 0.01 Å, which is averaged out in the structure that is given."]}}